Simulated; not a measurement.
{"formula": "Ba4LaPu3O12", "space_group": "C2/m", "property": "relaxed structure and formation energy", "method": {"name": "r²SCAN+U (U = 1 eV on Pu)", "program": "dft", "known_error": "On 18 oxides and halides of Np and Pu in our tests, each left out of the fit of its elements' energies, it missed measured formation enthalpies by 0.04 eV per atom on average, but, partly against estimated enthalpies, it put some halides 0.05 to 0.27 too low."}, "notes": ["A learned potential took the relaxation's first steps, and DFT finished it. No distortion of lower symmetry was looked for, except any that an order of spins or orbitals brings, so the crystal may be unstable against one.", "The values with spin–orbit coupling rest on a further run, with no atom moved and the spins started along c. All the others leave it out.", "The hull is built from a list of measured and predicted phases of these elements, in the same method. Most of those were relaxed by a learned potential and then loosely by DFT, which in a few left the potential's cell as it was.", "The energies of the metals with a U, and of O₂, F₂ and Cl₂, each have a shift that is fitted to measured formation enthalpies.", "The density takes Pu's mass number as 244.", "A label such as Ba1 counts that element's sites, in the structure's order.", "The formation energy is relative to bcc Ba, double hcp La, Pu's fitted energy and O₂'s fitted energy.", "Our list of phases has no other structure of this formula, so none was compared.", "The moments on plutonium are the spins alone, without the orbital moment, which opposes the spin and is usually as large or larger. The real moments on plutonium, and their order, may be quite different, or they may vanish.", "Plutonium has no stable isotope, so this crystal is radioactive.", "Its gap is called direct or indirect in the zone of the magnetic cell, which is twice as large as the crystal's primitive cell and folds its bands.", "The formation energy isn't corrected for spin–orbit coupling.", "In our tests on NpO₂ and PuO₂, the gap in r²SCAN+U was 0.9 to 1.4 eV too narrow (against the measured gaps in McCleskey et al., J. Appl. Phys. 113, 013515, 2013).", "With spin–orbit coupling a gap in r²SCAN+U is usually too narrow, so it needn't be nearer the real one than the gap without.", "r²SCAN+U can choose the wrong magnetic order, or give one to a crystal that really has none.", "With a U, an order of the f orbitals can distort a crystal far more than it really does."], "caution": "Some of these results are doubtful; see the notes after them.", "values": {"formation_energy_eV_per_atom": -3.331, "energy_above_hull_meV_per_atom": 30, "band_gap_eV": 1.23, "gap_is_direct": true, "least_direct_gap_eV": 1.23, "density_g_per_cm3": 7.74, "volume_Å3_per_atom": 17.3, "magnetic_order": "antiferromagnetic", "kind_of_order_is_decided_in_this_method": true, "net_moment_μB_per_formula_unit": 0.0, "band_gap_with_spin_orbit_eV": 1.02, "dimensions_of_bonding": 3, "is_polar": false, "nearest_neighbours_Å": {"Pu–O": 2.09, "La–O": 2.35, "Ba–O": 2.66}, "neighbours": {"Ba1": "8 O (4 at 2.89 and 4 at 2.92 Å) [BaO₈ cube; 4 more O at 3.60 to 3.62 Å]", "Ba2": "12 O (4 at 2.66 to 2.68 and 8 at 3.38 to 3.45 Å) [distorted BaO₁₂ cuboctahedron]", "Ba3": "12 O at 2.82 to 3.40 Å", "La": "6 O (4 at 2.35 and 2 at 2.40 Å) [LaO₆ octahedron]", "Pu1": "6 O (2 at 2.09 and 4 at 2.18 Å) [PuO₆ octahedron]", "Pu2": "6 O (2 at 2.16, 2 at 2.25 and 2 at 2.30 Å) [PuO₆ octahedron]", "O1": "2 Pu at 2.25 Å (155° apart) and 3 Ba (1 at 2.66 and 2 at 3.17 Å)", "O2": "1 Pu at 2.09 Å, 1 La at 2.40 Å and 3 Ba (1 at 2.68 and 2 at 3.18 Å)", "O3": "1 Pu at 2.16 Å, 1 La at 2.35 Å and 4 Ba (2 at 2.82 to 2.89 and 2 at 3.40 to 3.45 Å)", "O4": "2 Pu at 2.18 and 2.30 Å (163° apart) and 4 Ba (2 at 2.88 to 2.92 and 2 at 3.35 to 3.38 Å)"}, "shortest_distances_of_other_pairs_Å": {"Ba–La": 3.83, "Ba–Pu": 3.83}, "lowest_mixture_of_other_formulas": [{"formula": "BaPuO3", "space_group": "Pnma", "share_of_atoms": 0.5, "formation_energy_eV_per_atom": -3.381, "structure_is_from": "the Materials Project"}, {"formula": "Ba2LaPuO6", "space_group": "P2_1/c", "share_of_atoms": 0.5, "formation_energy_eV_per_atom": -3.341, "structure_is_from": "Alexandria"}], "energy_above_that_mixture_meV_per_atom": 30}, "structure": {"cell": {"a": 8.791, "b": 12.549, "c": 7.658, "beta": 125.01}, "sites": [["Ba", "2a", 0, 0, 0], ["Ba", "2b", 0, 0.5, 0], ["Ba", "4f", 0.25, 0.25, 0.5], ["La", "2c", 0, 0, 0.5], ["Pu", "2d", 0, 0.5, 0.5], ["Pu", "4e", 0.25, 0.25, 0], ["O", "4g", 0, 0.2882, 0], ["O", "4i", 0.3047, 0, 0.5738], ["O", "8j", 0.0818, 0.133, 0.7564], ["O", "8j", 0.1583, 0.377, 0.7403]], "relaxed_in": "r²SCAN+U (U = 1 eV on Pu)", "before_relaxation": {"source": "a calculated one from the Alexandria database", "space_group": "Im-3m", "cell": {"a": 8.904}, "sites": [["Ba", "8c", 0.25, 0.25, 0.25], ["La", "2a", 0, 0, 0], ["Pu", "6b", 0, 0.5, 0.5], ["O", "12d", 0.25, 0, 0.5], ["O", "12e", 0.2627, 0, 0]]}}, "notes_on_the_results": {"notes": ["The crystal's relaxation began in space group Im-3m with 20 atoms in the primitive cell, and didn't keep that symmetry.", "Through its 8 O, Ba1 shares faces with 2 Ba, edges with 4 Ba, 2 La and 6 Pu, and corners with 8 Ba. Through its 12 O, Ba2 shares faces with 6 Ba, 2 La and 6 Pu, and corners with 8 Ba. Through its 12 O, Ba3 shares faces with 4 Ba, 2 La and 6 Pu, edges with 2 Ba, and corners with 12 Ba. Through its 6 O, La shares faces with 6 Ba, edges with 2 Ba, and corners with 6 Pu. Through its 6 O, each Pu shares faces with 6 Ba, edges with 2 Ba, and corners with 2 La and 4 Pu (Pu–O–Pu 155 to 163°).", "Occupations of the f shells' natural orbitals, out of 1 for each spin, with U = 1 eV on Pu: Pu1, majority 0.99 × 2, 0.98, 0.35, 0.32, 0.31, 0.01 and minority 0.23, 0.18 × 2, 0.07 × 2, 0.06, 0.00; Pu2, majority 0.99 × 3, 0.97, 0.22, 0.15, 0.09 and minority 0.15, 0.11, 0.10, 0.05, 0.04 × 2, 0.00. These 5f orbitals are found without spin–orbit coupling, which would mix them, so the real states are combinations of them.", "The electrons with a U may settle in several states, and this is the lowest that a search found in this cell. The orbitals with a U have less symmetry than the starting structure, and the atoms were free to follow.", "Its band edges weren't searched for again with spin–orbit coupling, so its gap with that may be too wide."]}, "run_times": {"relaxation_and_ground_state": ["The learned potential PET-OMat, first guess at the structure, which DFT may not use (20 atoms): 7 s on 4 vCPUs (AMD EPYC).", "r²SCAN+U single point, 4 runs (20 atoms, 3×3×3 k-mesh, spin-polarised): 21 s to 7.6 min each on 4 vCPUs (Intel Xeon), summing to 16 min.", "r²SCAN+U single point, 19 runs (spin-polarised): from 16 s (40 atoms, 12 k-points, light settings) to 3.5 min (20 atoms, 192 k-points) on 16 vCPUs, summing to 23 min.", "r²SCAN+U search for the lowest filling of the orbitals, 3 runs (spin-polarised, light settings): from 2.9 min (40 atoms, 4 k-points) to 6.8 min (20 atoms, 2×2×2 k-mesh) on 4 vCPUs (Intel Xeon), summing to 16 min.", "r²SCAN+U relaxation, with its SCF unconverged (20 atoms, 5×5×5 k-mesh, spin-polarised, 4 steps): 3.6 min on 16 vCPUs (AMD EPYC).", "r²SCAN+U relaxation, 2 runs (20 atoms, spin-polarised): 7.9 min (60 k-points, 9 steps) and 80 min (5×5×5 k-mesh, 18 steps) on 16 vCPUs (Intel Xeon).", "r²SCAN+U single point with band energies, 3 runs (40 atoms, spin-polarised): from 1.9 min (54 k-points, bands at 19 k-points) to 8.3 min (54 k-points, bands at 47 k-points) on 16 vCPUs, summing to 13 min.", "r²SCAN+U+SOC single point with band energies (40 atoms, 12 k-points, bands at 9 k-points): 25 min on 16 vCPUs (Intel Xeon).", "Together these used 43 vCPU-hours."]}}